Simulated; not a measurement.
{"formula": "C12H8O2", "space_group": "P2_1/c", "property": "electric field gradients and quadrupole couplings", "method": {"name": "r²SCAN+rVV10", "program": "dft", "known_error": "In our tests on 74 crystals, 83 quadrupole couplings of various elements lay typically 10% from the measured ones, and within 25% four times in five, though small ones can be far off."}, "notes": ["The gradients are for atoms at rest. Vzz is the tensor's principal value of largest size. A coupling is the size of eQVzz/h, for the isotope's tabulated quadrupole moment Q (Stone, IAEA, INDC(NDS)-0833, 2021). A site's number counts its element's sites in the structure's order.", "Our tests had no ²H. Where water or a CH₃, NH₃ or NH₄ group turns, a measured coupling is an average, and can be far smaller."], "caution": "The crystal's structure or ground state is in some doubt; see the notes after the results.", "values": {"sites": {"C1": {"Vzz_1e21_V_per_m2": 4.36, "asymmetry": 0.29}, "C2": {"Vzz_1e21_V_per_m2": 3.05, "asymmetry": 0.38}, "C3": {"Vzz_1e21_V_per_m2": 3.34, "asymmetry": 0.32}, "C4": {"Vzz_1e21_V_per_m2": 3.36, "asymmetry": 0.41}, "C5": {"Vzz_1e21_V_per_m2": 3.66, "asymmetry": 0.38}, "C6": {"Vzz_1e21_V_per_m2": 3.48, "asymmetry": 0.06}, "H1": {"Vzz_1e21_V_per_m2": 2.89, "asymmetry": 0.04, "isotope": "2H", "quadrupole_coupling_size_MHz": 0.199, "highest_NQR_line_MHz": 0.152}, "H2": {"Vzz_1e21_V_per_m2": 2.67, "asymmetry": 0.06, "isotope": "2H", "quadrupole_coupling_size_MHz": 0.185, "highest_NQR_line_MHz": 0.141}, "H3": {"Vzz_1e21_V_per_m2": 2.84, "asymmetry": 0.08, "isotope": "2H", "quadrupole_coupling_size_MHz": 0.196, "highest_NQR_line_MHz": 0.151}, "H4": {"Vzz_1e21_V_per_m2": 2.86, "asymmetry": 0.08, "isotope": "2H", "quadrupole_coupling_size_MHz": 0.197, "highest_NQR_line_MHz": 0.152}, "O": {"Vzz_1e21_V_per_m2": -18.2, "asymmetry": 0.2, "Vzz_axis": "at 90° to its shortest bond (to C)", "isotope": "17O", "quadrupole_coupling_size_MHz": 11.2, "highest_NQR_line_MHz": 3.35}}}, "structure": {"cell": {"a": 3.66, "b": 11.792, "c": 9.41, "beta": 89.71}, "sites": [["C", "4e", 0.0752, 0.1227, 0.1958], ["C", "4e", 0.1757, 0.1903, 0.3189], ["C", "4e", 0.1759, 0.0031, 0.1997], ["C", "4e", 0.3321, 0.5429, 0.8162], ["C", "4e", 0.3424, 0.1439, 0.4326], ["C", "4e", 0.4209, 0.0243, 0.4395], ["H", "4e", 0.1089, 0.2202, 0.8173], ["H", "4e", 0.1166, 0.5477, 0.6064], ["H", "4e", 0.3888, 0.6329, 0.8171], ["H", "4e", 0.4155, 0.1988, 0.5198], ["O", "4e", 0.0925, 0.6643, 0.4059]], "relaxed_in": "r²SCAN+rVV10", "starting_structure": "a measured one from the Crystallography Open Database"}, "ground_state": {"method": "r²SCAN+rVV10", "program": "dft", "energy_above_hull_meV_per_atom": 276, "magnetic_order": "none"}, "notes_on_the_results": {"notes": ["By Löwdin's projections, O's p orbital along the axis of Vzz holds 1.87 electrons, and the two across it 1.44 each on average. These counts move charge from anions to cations, so they compare only between sites with like neighbours, and to about 0.03 electron. In our tests such counts followed large changes of a gradient, but not always those of about 10%.", "The remaining notes are on the crystal's structure and ground state.", "Another structure of this formula, one from the Materials Project in space group Pbcn, whose strongest bonds, judged by their lengths, form chains, lies 27 meV per atom below the crystal.", "In our tests on crystals of molecules, so narrow a gap in r²SCAN+rVV10 was typically 25 to 40% narrower than HSE06's, which may itself be too narrow."]}, "run_times": {"this_property": ["r²SCAN+rVV10 single point with electric field gradients (44 atoms, 96 k-points): 16 s on 16 vCPUs (AMD EPYC).", "r²SCAN+rVV10 single point (44 atoms, 96 k-points): 26 s on 16 vCPUs (AMD EPYC).", "Together these used 11 vCPU-minutes."]}}